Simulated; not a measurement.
{"step": "Ru(dmbd)(CO)3* → Ru(CH3C(CH2)C(CH2)CH2)(CO)3* + H*", "covered_by": "CO*, 10 in the cell, or 5.9 a nm²", "abbreviations": {"dmbd": "2,3-dimethylbutadiene, C6H10"}, "face": "Ru(10-15)", "about": "Part of a network of reactions for the thermal atomic layer deposition of Ru on itself. The slab was cut from the crystal at rev-vdW-DF2's lattice (a = 2.711, c = 4.276 Å), and is 7.2 Å thick, with its lowest 50% of atoms held. It has narrow (0001) terraces, between steps of both close-packed sorts. In rev-vdW-DF2's tests of this slab with Cl, CO and an adatom, a finer k-mesh than the energies' moved an energy of adsorption by up to 0.01 eV (0.6%), a wider cell (where the site was the same) by 0.01 eV (0.6%), and more held layers by 0.13 eV (7.0%), where the percentages are of those energies' mean size.", "method": "Plane-wave PAW DFT in our DFT code. rev-vdW-DF2 made the structures and vibrations, from starts that learned potentials proposed, and r²SCAN+rVV10, optB88-vdW and RPBE are single points on those structures. optB88-vdW is close kin to rev-vdW-DF2, so their agreement shows little. RPBE has no dispersion, so it binds large fragments too weakly, to the slab and to each other. A star marks what is adsorbed. Energies are electronic, with no zero-point energy unless they say so. PET-MAD ran with D3 dispersion. The slab is Ru100, with its lowest 50 atoms held, in a cell of 1.69 nm² by 25 Å, with a dipole correction. Its k-mesh is 2×2 shifted for structures and 2×2 shifted for energies, which are extrapolated from a Gaussian smearing of 0.2 eV. Each energy had a search for lower electronic states. rev-vdW-DF2's also tested for a magnet, and the other methods have spin only where it found one. In a bond or a structure the slab's atoms are marked (s) and the layer's (l), and z is from the slab's highest atom under the layer alone. Atoms count as bonded within 1.22 times the sum of their covalent radii plus 0.1 Å, and hollows of different stacking aren't told apart. Wavenumbers are with the slab held still, so by the reduced mass the stretch of a bond to one of its atoms is too low, by up to about half where that atom is much the lighter. The layer is held still too, so the stretch of a heavy atom's bond to one of its light atoms can be several times too low. The layer's copies are spectators, and whatever the equation names is added to them. Every structure has that same count, which stay whole on the slab but are arranged anew, and its energy is taken against the layer alone, as its own search arranged it, which needn't be the lowest way. What is added can squeeze the spectators into the rest of a small cell, which can cost more than on a wide face at this coverage. Only a metal atom that is added, bare or in a complex, may bond to spectators, and not if one of its ligands is their like. Any other bond to one counts as another species, and so as another step. Whether such a layer would form, or last at a process's temperature, isn't tested here. Each reactant and product is at its lowest found, in a cell of its own with the whole layer. But Ru(dmbd)(CO)3* was sought by landing the free molecule, so a lower form may lie behind a barrier. A path may pass through such a form, and the values still count from the given one.", "the_layer_alone_in_rev-vdW-DF2": {"copies_by_their_bonds": {"C to 2 Ru": 10}}, "search": "The learned potential PET-MAD began 18 scans and 40 guesses with the bonds half made, tried tops in 64 further arrangements of the spectators, and refined the lowest. A further search put DFT's top on the clean face among the spectators. Another search began from a low pose of Ru(dmbd)(CO)3* that DFT had relaxed. DFT tried only the lowest few paths, and a lower one may exist. Moves between sites, of the spectators too, are taken to be faster than the step.", "known_errors": ["Against 15 barriers of small molecules on Ru, Rh, Ir and NiAl, derived from measurements (three are those of functionals that match molecular beams, one of them RPBE), the mean absolute error was 0.41 eV (46% of the mean size) in rev-vdW-DF2, 0.50 (55%) in r²SCAN+rVV10, 0.35 (39%) in optB88-vdW and 0.16 (18%) in RPBE. On average rev-vdW-DF2 put the 7 from the gas 0.56 eV (77%) too low, the 5 splittings on the surface 0.29 eV (31%) too low and the 3 recombinations 0.28 eV (22%) too high. In rev-vdW-DF2, 29 differences between them of over 0.2 eV (0.87 on average) were 58% off, and 86% had the right sign. So rev-vdW-DF2 missed our pass mark (0.2 eV and 25%, with differences under 50% off and 85% right in sign). RPBE met it. Trends between faces are barely tested. No measured case had a halogen, a precursor or a large ligand, or was on Mo or a silicide.", "In all 26 whole reactions that were checked against tabulated enthalpies (of metal halides, carbonyls and RuO₄), all four methods put the way from the gaseous precursor to the film too far uphill, by a mean 1.6 to 1.9 eV a molecule (47% to 57% of the mean size). Their spread doesn't show this error, and how it's shared among the steps is unknown.", "That check is of clean faces. Among spectators only two values were checked, water's binding among O on Ru and CO's barrier to burning among O on Rh (with 0.44 of a layer, against the measured 0.5), and the mean absolute error was 0.18 eV (20% of the mean size) in rev-vdW-DF2, 0.33 (37%) in r²SCAN+rVV10, 0.18 (21%) in optB88-vdW and 0.27 (30%) in RPBE. These are too few for a pass.", "A lower arrangement may exist. A fragment that is no step's reactant has seldom had such a start.", "Of 161 random states and tops on covered faces, a search twice as long from another seed found one lower by over 0.1 eV for 29 (18%), by 1.12 eV at most, and only a higher one for 25. It found one for 1 of the 2 that had none.", "In 14 random cases with no spin in the narrower cells, VASP's r²SCAN+rVV10 gave the saddles' heights over their two ends within 0.008 eV of this program's on average (1.0% of their mean size), and 0.04 eV at worst."], "outcome": "The top is a saddle that was converged on DFT's forces, with a negative curvature along its mode. DFT relaxations from its two sides gave the structures before and after it. Those could stop at 0.05 eV/Å, so either may be a shelf and no true minimum.", "top_above_the_reactants_eV": {"covered": {"rev-vdW-DF2": 0.33, "r²SCAN+rVV10": 0.35, "optB88-vdW": 0.39, "RPBE": 0.45, "range": "0.12 eV, 32% of their mean size (0.06 eV without RPBE)"}, "clean": {"rev-vdW-DF2": 0.42, "r²SCAN+rVV10": 0.39, "optB88-vdW": 0.55, "RPBE": 0.64}}, "top_above_the_free_molecule_eV": {"covered": {"rev-vdW-DF2": -4.03, "r²SCAN+rVV10": -4.84, "optB88-vdW": -3.87, "RPBE": 0.15, "range": "4.99 eV, 155% of their mean size (0.97 eV without RPBE)", "signs": "differ, but only by RPBE's"}, "clean": {"rev-vdW-DF2": -4.43, "r²SCAN+rVV10": -5.2, "optB88-vdW": -4.12, "RPBE": -1.25}}, "rise_of_the_top_from_the_clean_face_eV": {"rev-vdW-DF2": 0.4, "r²SCAN+rVV10": 0.36, "optB88-vdW": 0.25, "RPBE": 1.4, "range": "1.15 eV, 191% of their mean size (0.15 eV without RPBE)", "signs": "agree"}, "rates": {"about": "By transition-state theory, at kT/h over the highest in free energy of the top and the two sides, with no tunnelling, diffusion or count of equivalent paths. Where two fragments meet, a constant is per site, and is to be multiplied by both coverages. The adsorbate's atoms vibrate harmonically on a rigid slab, with imaginary modes and those under 50 cm⁻¹ raised to that, which understates the entropy of what is loosely bound. They leave out the layer's own vibrations and the entropy of its arrangements. The products apart have no energy here, so no rise to them is counted.", "°C": [200, 300, 400], "forward": {"rev-vdW-DF2_zero_point_change_to_the_top_eV": -0.14, "rev-vdW-DF2_prefactor_over_the_top_at_300_°C_per_s": "1.8e+12", "log10_rate_constant_per_s": {"rev-vdW-DF2": [10.2, 10.6, 10.9], "r²SCAN+rVV10": [9.9, 10.4, 10.7], "optB88-vdW": [9.5, 10.0, 10.4], "RPBE": [8.9, 9.5, 9.9], "range": [1.3, 1.1, 1.0], "range_without_RPBE": [0.7, 0.6, 0.5]}}, "from_the_gas": {"about": "Of an ideal gas that is trapped at every collision, and then either leaves or takes this step, on 15 sites a nm². It assumes a free way to where the path begins, which may be a ready hole in the layer, so the real chance may be orders of magnitude lower.", "collisions_per_site_and_s_at_10_Pa": [4900.0, 4500.0, 4100.0], "log10_chance_per_collision_if_the_way_in_is_free": {"rev-vdW-DF2": [0.0, 0.0, 0.0], "r²SCAN+rVV10": [0.0, 0.0, 0.0], "optB88-vdW": [0.0, 0.0, 0.0], "RPBE": [-8.6, -8.5, -8.4], "range": [8.6, 8.5, 8.4], "range_without_RPBE": [0.0, 0.0, 0.0]}}}, "in_rev-vdW-DF2": {"apart": {"Ru(dmbd)(CO)3*": "Ru to 5 Ru; C to 2 Ru (×2); C to 1 Ru (×2); O to 1 Ru (×2)", "H*": "H to 3 Ru"}, "along_the_path": {"before": {"eV_against_the_top_on_the_structures_mesh": -0.33, "parting_C14–H15_Å": 1.1, "bonded": "Ru to 5 Ru; C to 2 Ru (×2); C to 1 Ru (×2); O to 1 Ru (×2)"}, "top": {"eV_against_the_top_on_the_structures_mesh": 0.0, "parting_C14–H15_Å": 1.49, "bonded": "Ru to 5 Ru; C to 2 Ru (×2); C to 1 Ru (×3); H to 1 Ru; O to 1 Ru (×2)"}, "after": {"eV_against_the_top_on_the_structures_mesh": -0.42, "parting_C14–H15_Å": 2.27, "bonded": "Ru to 5 Ru; C to 2 Ru (×2); C to 1 Ru (×3); H to 3 Ru; O to 1 Ru (×2)"}}, "at_the_top": {"bonds_to_the_slab_Å": {"Ru1–Ru(s)": [2.64, 2.75, 2.75, 2.77, 2.97], "C2–Ru(s)": [2.24, 2.45], "C5–Ru(s)": [2.15], "C14–Ru(s)": [2.33], "H15–Ru(s)": [1.71], "C18–Ru(s)": [2.06], "O19–Ru(s)": [2.27], "C22–Ru(s)": [2.11, 2.4], "O23–Ru(s)": [2.25]}, "own_bonds_Å": {"C2–C5": 1.45, "C5–C6": 1.51, "C5–C10": 1.46, "Ru1–C11": 2.19, "C10–C11": 1.46, "C10–C14": 1.47, "Ru1–C18": 2.07, "C18–O19": 1.23, "Ru1–C20": 1.91, "C20–O21": 1.15, "Ru1–C22": 1.99, "C22–O23": 1.22}, "bader_charge_e": -0.91, "bader_charges_e": {"Ru1": 0.53, "C2": -0.22, "C5": -0.08, "C6": 0.03, "C10": -0.06, "C11": -0.11, "C14": -0.13, "C18": 0.54, "O19": -1.09, "C20": 0.95, "O21": -1.08, "C22": 0.53, "O23": -1.1}, "work_function_eV": {"the_layer_alone": 6.59, "with_it": 5.84}, "wavenumbers_cm-1": "884i 74 98 104 110 123 139 151 153 169 175 198 221 247 249 281 302 323 347 353 365 377 401 416 435 448 452 459 473 480 496 512 520 638 687 715 779 862 896 938 980 989 1013 1024 1083 1121 1185 1208 1283 1351 1355 1393 1398 1419 1436 1458 1500 1545 1691 2003 2913 2915 2973 2997 3006 3014 3073 3077 3083", "to_the_nearest_spectators_Å": ["H16–O(l) 2.40", "H3–O(l) 2.63", "H3–C(l) 2.81"], "structure_Å": "Ru1 0.00 0.00 0.72; C2 3.38 -1.35 1.74; H3 4.34 -1.86 1.96; H4 2.53 -1.88 2.16; C5 3.49 0.10 1.83; C6 4.84 0.71 2.07; H7 5.02 0.84 3.15; H8 5.64 0.06 1.68; H9 4.97 1.69 1.59; C10 2.29 0.90 2.06; C11 1.08 0.30 2.61; H12 1.22 -0.67 3.08; H13 0.50 0.98 3.24; C14 2.35 2.37 2.00; H15 2.20 3.31 0.85; H16 3.35 2.80 2.16; H17 1.61 2.87 2.64; C18 -0.28 2.05 0.79; O19 -0.79 3.02 1.35; C20 -1.30 -0.53 2.01; O21 -1.90 -0.89 2.92; C22 0.46 -1.93 0.48; O23 0.46 -3.00 1.06; Ru(s) -0.55 1.06 -1.64; Ru(s) 0.75 -1.39 -1.55; Ru(s) -1.88 -1.24 -0.86; Ru(s) 1.53 2.11 -0.17; Ru(s) 2.82 -0.32 -0.17; Ru(s) 4.04 -2.66 -0.22; Ru(s) 0.18 4.41 -0.16; Ru(s) -0.52 -3.66 -0.86; O(l) 5.26 4.24 2.25; O(l) 6.93 -2.29 2.07; C(l) 4.23 -4.60 1.38"}}, "doubts": ["The barrier to getting through the layer from the gas has no estimate here, and may be what limits this step.", "Some of these results are doubtful; see the notes after them."], "notes_on_the_results": {"doubts": ["On PET-MAD 18 of 112 starts of Ru(dmbd)(CO)3* on the clean face broke up, so it may split as it lands. Its state is only the lowest that stayed whole."]}, "run_times": ["a search for a fragment's layers with the learned potential PET-MAD (170 atoms): 7,143 s on 16 vCPUs (AMD EPYC).", "anneals by molecular dynamics, and relaxations with a learned potential, and not DFT (120 atoms): 60 s on one shared H100.", "relaxations with a learned potential, and not DFT (120 atoms): 2 s on one shared H100.", "rev-vdW-DF2 relaxation of a slab in our DFT code, 4 runs (120 atoms): 551 to 918 s each on 16 vCPUs (AMD EPYC, Intel Xeon).", "rev-vdW-DF2 single point on a slab in our DFT code, with a search for lower electronic states, 3 runs (120 to 143 atoms): 83 to 1,564 s each on 16 vCPUs (Intel Xeon).", "a search for a fragment's poses with the learned potential PET-MAD (123 atoms): 3,363 s on 16 vCPUs (Intel Xeon).", "a search for a step's saddles with the learned potential PET-MAD, 4 runs (123 to 143 atoms): 645 to 3,911 s each on 16 vCPUs (AMD EPYC, Intel Xeon).", "a search for a fragment's poses among spectators with the learned potential PET-MAD (143 atoms): 1,599 s on 16 vCPUs (AMD EPYC).", "rev-vdW-DF2 search for a saddle and its ends in our DFT code, with the learned potential PET-MAD choosing the steps, 2 runs (143 atoms): 2,377 to 3,749 s each on 16 vCPUs (AMD EPYC).", "r²SCAN+rVV10 single point on a slab in our DFT code, with a search for lower electronic states, 2 runs (120 to 143 atoms): 648 to 1,995 s each on 16 vCPUs (Intel Xeon).", "optB88-vdW single point on a slab in our DFT code, with a search for lower electronic states, 2 runs (120 to 143 atoms): 135 to 231 s each on 16 vCPUs (AMD EPYC, Intel Xeon).", "RPBE single point on a slab in our DFT code, with a search for lower electronic states, 2 runs (120 to 143 atoms): 59 to 111 s each on 16 vCPUs (AMD EPYC, Intel Xeon).", "rev-vdW-DF2 force constants of an adsorbate by finite differences in our DFT code, 4 runs (143 atoms): 1,617 to 2,694 s each on 16 vCPUs (Intel Xeon)."]}